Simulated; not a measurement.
{"material": "amorphous SiO₂/largely crystalline HfO₂ with an oxide layer of 50% Nb and 50% Tm", "family": "dipole layers between amorphous silica and largely crystalline hafnia", "design": {"dopant": "Tm", "codopant": "Nb", "share": 50}, "added_cations_1e14_per_cm2": {"Nb": 3.63, "Tm": 3.63}, "method": "Learned potentials made this structure. NEP89 quenched the two films, and PET-MAD relaxed them, and then, with every mass set to 25 u, melted the middle of the stack at 5000 K, held it at 3200 K for 4.5 ps, cooled it to 1400 K in 9 ps and then to 100 K, and relaxed it. r²SCAN in our DFT code at 500 eV (PAW, Γ point, dipole correction) then relaxed it for up to 12 steps, towards 0.12 eV/Å. Atoms tagged 0 stayed where the potentials put them, and those tagged 2 moved as one body. The undoped stacks' and crystalline oxides' values were calculated beforehand in our DFT code, with the same PAW files. A threshold shift is the vacuum step of a blank, which is the same stack with a layer of HfO₂, less this stack's. The learned potential is poor for open 4f shells, so it melted Lu in place of Tm, and only the DFT relaxation tells the two apart. There Tm is trivalent, with its 4f electrons held in the core, so their levels are left out of the gap.", "check_against_measurements": "This method missed its check: for six elements, differences between mean shifts were 0.32 V off, where 0.25 was allowed and predicting no change gives 0.44. That supports a large change's direction, and not its size. The other quantities are unchecked. No measured shift was compared for Nb. No measured shift was compared for Tm.", "limits": "There is no silicon channel, gate metal or fixed charge, and the layer was put at the interface by hand. The potentials have no explicit long-range electrostatics. PET-MAD's energies favour large dipoles more than r²SCAN's do, so it probably exaggerates differences between layers. The slab's free faces can set its gap. The melt's height is fixed by an assumed volume for each oxide, which the added thickness mostly repeats.", "note": "This is one small glass. Its step scatters from glass to glass by 0.6 to 1.2 V, depending on the layer, so only the mean of many is a prediction. A state's shares are as our DFT code divides it among the atoms, and another division would give other shares.", "caution": "Some of these results are doubtful; see the notes after them.", "zero_of_the_shifts": "The blank only adds HfO₂ to HfO₂, which should shift nothing, yet its vacuum step lies 0.26 ± 0.05 V from that of the stack with no layer, for an unknown cause. So the zero of these shifts is unsure by about that much, and those from the blank were mostly more negative than the measured ones. This layer's mean shift is negative from the blank and positive from the stack with no layer, so the calculation doesn't show which way it moves a threshold.", "threshold_shift_of_all_cells_V": {"mean": -0.153, "standard_error": 0.073, "cells": 128, "mean_from_the_stack_with_no_layer": 0.112}, "r2SCAN": {"vacuum_step_hafnia_less_silica_eV": -1.714, "slab_gap_eV": 3.481, "highest_filled_state_shares": {"O": 0.95, "Si": 0.01, "Hf": 0.02, "Nb": 0.0, "Tm": 0.02}, "lowest_empty_state_shares": {"O": 0.34, "Si": 0.0, "Hf": 0.03, "Nb": 0.61, "Tm": 0.02}, "threshold_shift_V": 0.129, "largest_force_left_eV_per_angstrom": 0.098, "dopants": {"Nb": {"effective_coordination_number": 4.46, "oxygen_bond_angstrom": 1.902, "share_of_its_oxygens_on_Si": 0.35, "share_of_its_oxygens_on_Hf": 0.41}, "Tm": {"effective_coordination_number": 5.69, "oxygen_bond_angstrom": 2.211, "share_of_its_oxygens_on_Si": 0.35, "share_of_its_oxygens_on_Hf": 0.43}}, "Si_O_Si_bridges": 42, "oxygens_on_one_Si": 13, "O_O_bonds": 0}, "structure_from_the_learned_potentials": {"cell_angstrom": [10.5, 10.5, 29.0], "elements": "O O Si O O O O Si O O O Si O O O Si O Si Si O O O O O O O Si O Si Si O O O Si O O Si O Si O Si O O O O Si O O Si O Si O O O O Si O O Si O O Si Si O O Si Si O Si Si O O O Hf O Hf O Hf Hf Hf Hf Hf O O O O O Hf O O O O O O O Hf O Hf O Hf O Hf O O Hf O Hf O Hf O O O Hf O O O O Hf O O O O O Hf O Hf Hf O O O Hf O Hf O O O O Hf O Hf O O O O Nb Tm O Tm Tm O Nb O O O Tm O O Nb O O O O O Nb O O O O", "tags": "011101100111100111110100110110010101000001100110000011000111101100001101111222121222221211121211222122211122121111222122121211211211111122222121111111111111111111111111", "positions_angstrom": [[8.967, 6.445, 8.06], [9.19, 2.5, 14.193], [2.561, 3.569, 11.675], [5.113, 6.748, 9.636], [9.405, 0.626, 7.946], [6.725, 4.936, 10.568], [9.299, 4.804, 10.195], [9.169, 3.607, 6.191], [5.308, 5.463, 5.232], [4.318, 3.359, 16.532], [9.966, 10.412, 14.297], [6.39, 6.521, 10.606], [4.553, 5.666, 14.053], [7.286, 8.563, 7.824], [1.901, 3.538, 7.473], [1.846, 10.057, 10.606], [8.322, 0.18, 10.281], [2.039, 4.359, 8.868], [9.629, 10.398, 9.364], [2.638, 9.367, 9.375], [4.008, 9.13, 7.313], [3.625, 4.73, 9.011], [6.119, 5.39, 7.665], [0.86, 5.498, 8.733], [3.093, 0.499, 11.152], [7.903, 0.672, 12.784], [3.455, 10.267, 8.308], [7.915, 2.63, 10.952], [5.838, 6.644, 13.717], [6.698, 5.622, 6.113], [3.082, 10.198, 5.151], [0.531, 0.371, 10.034], [2.336, 0.606, 7.484], [8.642, 0.875, 14.218], [7.866, 4.524, 5.766], [1.654, 2.988, 12.916], [9.377, 0.523, 6.319], [7.292, 7.122, 5.757], [1.704, 3.716, 5.87], [3.676, 7.601, 5.017], [1.979, 0.696, 5.889], [1.285, 9.05, 11.682], [6.094, 6.884, 12.162], [3.804, 6.419, 7.197], [4.608, 0.813, 8.831], [2.012, 5.32, 16.648], [5.86, 0.96, 11.114], [8.884, 2.026, 5.867], [8.414, 7.812, 8.734], [9.402, 3.874, 7.776], [4.685, 5.792, 8.388], [0.396, 0.261, 5.742], [1.709, 3.608, 10.275], [2.851, 5.126, 12.211], [2.661, 4.949, 5.307], [9.754, 5.168, 8.681], [0.123, 4.007, 5.509], [8.296, 4.589, 12.649], [7.475, 1.112, 11.292], [1.114, 3.904, 16.563], [7.645, 7.412, 10.12], [7.172, 8.71, 6.19], [8.085, 4.217, 11.085], [3.959, 2.798, 11.166], [8.358, 9.813, 5.821], [4.127, 9.036, 5.696], [3.829, 6.07, 5.614], [2.122, 2.226, 5.314], [2.958, 5.887, 13.66], [4.385, 1.315, 10.534], [5.762, 9.239, 5.524], [9.647, 8.789, 9.082], [9.228, 4.562, 18.312], [7.584, 3.192, 18.485], [0.754, 1.725, 15.676], [3.968, 9.409, 22.448], [0.466, 5.528, 23.928], [2.215, 1.573, 23.551], [4.168, 8.344, 18.617], [7.463, 4.165, 22.458], [5.775, 5.814, 19.886], [2.216, 6.825, 23.556], [9.206, 5.575, 21.976], [7.468, 7.973, 23.983], [9.204, 0.325, 21.965], [0.466, 7.971, 23.979], [3.874, 9.692, 20.14], [0.465, 4.162, 22.453], [7.413, 9.658, 20.328], [5.816, 9.707, 18.307], [5.809, 1.93, 18.14], [5.719, 8.295, 22.167], [8.422, 7.272, 17.126], [2.215, 5.574, 21.973], [2.251, 4.841, 18.342], [0.606, 3.405, 14.621], [7.463, 2.72, 23.981], [7.465, 9.411, 22.448], [9.212, 3.049, 22.164], [9.213, 5.694, 19.941], [9.215, 8.295, 22.164], [0.464, 9.41, 22.45], [7.46, 0.278, 23.922], [0.492, 4.417, 20.301], [7.418, 8.485, 18.554], [0.526, 9.733, 20.267], [9.211, 1.574, 23.55], [5.714, 3.048, 22.167], [2.144, 0.661, 19.813], [5.717, 5.577, 21.975], [0.447, 1.756, 20.089], [5.784, 4.505, 18.384], [0.471, 3.254, 18.575], [7.258, 3.622, 16.364], [3.967, 0.275, 23.921], [2.217, 3.046, 22.162], [0.466, 2.718, 23.974], [9.243, 0.587, 19.822], [5.713, 0.326, 21.963], [3.966, 7.97, 23.978], [7.469, 4.39, 20.296], [2.216, 8.295, 22.164], [5.744, 7.109, 18.143], [5.717, 6.824, 23.561], [4.038, 1.674, 20.015], [4.029, 3.17, 18.577], [5.714, 1.571, 23.551], [7.606, 6.97, 19.896], [3.987, 4.446, 20.275], [0.458, 0.278, 23.921], [5.773, 0.596, 19.814], [6.915, 5.867, 14.689], [2.234, 6.059, 19.934], [7.504, 1.713, 19.986], [2.673, 7.502, 13.791], [9.308, 2.038, 18.221], [7.462, 5.528, 23.938], [9.214, 6.826, 23.56], [3.962, 2.718, 23.98], [3.966, 4.162, 22.455], [2.213, 0.323, 21.968], [0.262, 6.912, 19.876], [3.966, 5.528, 23.93], [2.317, 7.671, 18.668], [9.629, 6.704, 15.813], [0.675, 8.66, 13.534], [2.24, 2.217, 18.414], [5.815, 1.808, 15.845], [5.338, 5.223, 16.384], [0.028, 8.728, 16.197], [0.84, 10.434, 16.034], [4.646, 0.26, 14.842], [0.762, 6.432, 16.783], [9.055, 9.675, 18.371], [0.402, 8.462, 18.417], [3.444, 6.056, 16.54], [7.641, 0.763, 15.445], [7.776, 3.987, 14.421], [5.486, 8.077, 14.369], [9.623, 7.363, 14.119], [1.518, 10.315, 17.822], [1.941, 5.129, 14.713], [3.798, 8.842, 16.643], [3.951, 9.113, 14.897], [6.321, 3.025, 14.034], [4.123, 6.96, 20.171], [9.581, 4.867, 15.175], [2.072, 9.886, 14.736]]}, "structure_after_r2SCAN": {"cell_angstrom": [10.5, 10.5, 29.0], "elements": "O O Si O O O O Si O O O Si O O O Si O Si Si O O O O O O O Si O Si Si O O O Si O O Si O Si O Si O O O O Si O O Si O Si O O O O Si O O Si O O Si Si O O Si Si O Si Si O O O Hf O Hf O Hf Hf Hf Hf Hf O O O O O Hf O O O O O O O Hf O Hf O Hf O Hf O O Hf O Hf O Hf O O O Hf O O O O Hf O O O O O Hf O Hf Hf O O O Hf O Hf O O O O Hf O Hf O O O O Nb Tm O Tm Tm O Nb O O O Tm O O Nb O O O O O Nb O O O O", "tags": "011101100111100111110100110110010101000001100110000011000111101100001101111222121222221211121211222122211122121111222122121211211211111122222121111111111111111111111111", "positions_angstrom": [[8.967, 6.445, 8.06], [9.403, 2.224, 14.015], [2.666, 3.468, 11.57], [5.141, 6.714, 9.657], [9.405, 0.626, 7.946], [6.77, 4.866, 10.523], [9.33, 4.739, 10.177], [9.169, 3.607, 6.191], [5.308, 5.463, 5.232], [4.593, 3.071, 16.38], [10.108, 10.116, 14.166], [6.446, 6.453, 10.583], [4.755, 5.381, 13.919], [7.286, 8.563, 7.824], [1.901, 3.538, 7.473], [1.868, 10.04, 10.578], [8.303, 0.077, 10.203], [2.038, 4.359, 8.857], [9.647, 10.36, 9.337], [2.645, 9.347, 9.349], [4.008, 9.13, 7.313], [3.617, 4.744, 9.011], [6.119, 5.39, 7.665], [0.86, 5.498, 8.733], [3.103, 0.496, 11.115], [7.997, 0.481, 12.692], [3.455, 10.267, 8.308], [7.909, 2.519, 10.884], [6.036, 6.389, 13.687], [6.698, 5.622, 6.113], [3.082, 10.198, 5.151], [0.527, 0.337, 10.048], [2.336, 0.606, 7.484], [8.822, 0.622, 14.084], [7.866, 4.524, 5.766], [1.842, 2.803, 12.814], [9.377, 0.523, 6.319], [7.292, 7.122, 5.757], [1.704, 3.716, 5.87], [3.676, 7.601, 5.017], [1.979, 0.696, 5.889], [1.381, 8.97, 11.62], [6.228, 6.787, 12.158], [3.804, 6.419, 7.197], [4.608, 0.813, 8.831], [2.323, 5.008, 16.503], [5.878, 0.831, 11.121], [8.884, 2.026, 5.867], [8.414, 7.812, 8.734], [9.402, 3.874, 7.776], [4.685, 5.792, 8.388], [0.396, 0.261, 5.742], [1.742, 3.531, 10.225], [2.951, 5.016, 12.102], [2.661, 4.949, 5.307], [9.754, 5.168, 8.681], [0.123, 4.007, 5.509], [8.417, 4.435, 12.572], [7.494, 0.995, 11.245], [1.474, 3.557, 16.406], [7.674, 7.387, 10.119], [7.172, 8.71, 6.19], [8.114, 4.104, 11.021], [4.074, 2.76, 11.054], [8.358, 9.813, 5.821], [4.127, 9.036, 5.696], [3.829, 6.07, 5.614], [2.122, 2.226, 5.314], [3.173, 5.682, 13.566], [4.435, 1.251, 10.502], [5.762, 9.239, 5.524], [9.684, 8.757, 9.04], [9.558, 4.12, 18.106], [7.911, 2.763, 18.284], [0.831, 1.441, 15.604], [4.323, 8.962, 22.242], [0.822, 5.081, 23.722], [2.57, 1.125, 23.345], [4.506, 7.917, 18.398], [7.818, 3.718, 22.252], [6.137, 5.398, 19.704], [2.571, 6.378, 23.35], [9.561, 5.128, 21.77], [7.823, 7.526, 23.776], [9.559, -0.123, 21.758], [0.821, 7.523, 23.772], [4.244, 9.257, 19.937], [0.821, 3.715, 22.247], [7.772, 9.221, 20.125], [6.159, 9.28, 18.108], [6.098, 1.519, 17.937], [6.074, 7.847, 21.961], [8.748, 6.906, 16.929], [2.57, 5.127, 21.766], [2.613, 4.472, 18.175], [0.822, 3.13, 14.519], [7.818, 2.273, 23.774], [7.82, 8.964, 22.242], [9.567, 2.601, 21.958], [9.564, 5.247, 19.739], [9.57, 7.848, 21.958], [0.82, 8.963, 22.243], [7.815, -0.169, 23.716], [0.826, 3.979, 20.095], [7.753, 8.078, 18.36], [0.854, 9.298, 20.067], [9.566, 1.127, 23.344], [6.069, 2.601, 21.96], [2.462, 0.231, 19.614], [6.072, 5.13, 21.768], [0.789, 1.331, 19.899], [6.119, 4.084, 18.233], [0.804, 2.822, 18.369], [7.532, 3.286, 16.205], [4.322, -0.172, 23.715], [2.572, 2.598, 21.955], [0.821, 2.271, 23.767], [9.586, 0.15, 19.619], [6.068, -0.122, 21.756], [4.321, 7.522, 23.772], [7.83, 3.945, 20.1], [2.571, 7.848, 21.958], [6.083, 6.678, 17.91], [6.072, 6.377, 23.354], [4.364, 1.243, 19.835], [4.356, 2.769, 18.417], [6.069, 1.124, 23.345], [7.958, 6.528, 19.67], [4.332, 4.013, 20.104], [0.813, -0.17, 23.714], [6.09, 0.168, 19.607], [7.126, 5.572, 14.608], [2.565, 5.674, 19.76], [7.828, 1.271, 19.767], [2.916, 7.301, 13.703], [9.645, 1.601, 18.039], [7.818, 5.081, 23.732], [9.57, 6.378, 23.354], [4.318, 2.27, 23.774], [4.321, 3.714, 22.249], [2.568, -0.125, 21.762], [0.584, 6.488, 19.679], [4.321, 5.08, 23.724], [2.642, 7.321, 18.561], [9.947, 6.385, 15.612], [0.858, 8.387, 13.445], [2.578, 1.801, 18.223], [6.007, 1.506, 15.648], [5.634, 4.955, 16.292], [0.353, 8.3, 15.904], [0.978, 10.153, 15.891], [4.88, -0.041, 14.588], [1.029, 6.062, 16.712], [9.389, 9.265, 18.141], [0.722, 8.003, 18.166], [3.731, 5.817, 16.427], [7.87, 0.504, 15.35], [8.0, 3.692, 14.294], [5.676, 7.741, 14.49], [9.876, 6.945, 13.886], [1.7, 9.961, 17.637], [2.174, 4.917, 14.625], [3.965, 8.719, 16.57], [4.135, 8.85, 14.798], [6.551, 2.731, 13.869], [4.484, 6.528, 19.957], [9.854, 4.522, 15.044], [2.269, 9.707, 14.624]]}, "notes_on_the_results": {"known_limit": "Where our DFT code holds a lanthanide's 4f shell in the core, it uses pslibrary's PAW files with an added f projector. That projector was set by agreement with VASP, so a repeat in VASP isn't wholly independent. "}, "run_times": ["melt and quench of 2 cells with the learned potential PET-MAD, 64 runs (168 atoms): 2,195 to 6,364 s each on 4 vCPUs (AMD EPYC, Intel Xeon).", "r²SCAN relaxation in our DFT code, 128 runs (168 atoms): 156 to 834 s each on 16 vCPUs (AMD EPYC, Intel Xeon).", "HSE06 single point in our DFT code, 4 runs (168 atoms): 662 to 961 s each on 16 vCPUs (AMD EPYC)."]}